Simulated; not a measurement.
{"formula": "CuInTe2", "space_group": "I-42d", "property": "surface energy and band edges", "of": {"face": "(1 0 1)", "terminations": ["half a plane of Cu, with Te at 0.69 Å beneath it as cut", "half a plane of Cu, with Te at 0.50 Å beneath it as cut"]}, "method": {"name": "r²SCAN+rVV10 on a slab", "program": "dft"}, "notes": ["The cut leaves half of one plane on each side, and a face that ends in a whole plane can have very different values.", "The cut breaks 7.0 Cu–Te (2.57 Å) and 2.3 In–Te (2.81 Å) bonds per nm², for the two new faces together.", "The slab's two sides differ, so its energy and stress are their means, and any pair of numbers is in the order of the terminations.", "The slab is bare and stoichiometric. A learned potential (PET-OMat) chose its cut.", "The values leave out spin–orbit coupling.", "The remaining notes are on the crystal's structure and ground state.", "The ground state's two gaps alone don't show whether spin–orbit coupling has inverted the bands.", "r²SCAN+rVV10 puts Cu's and Ag's filled d levels too high, so such a compound's gap is typically 0.6 to 1.1 eV too narrow, and can close.", "With spin–orbit coupling a gap in r²SCAN+rVV10 is usually too narrow, unless the bands are inverted, so it needn't be nearer the real one than the gap without."], "caution": "Some of these results are doubtful; see the notes after them.", "values": {"mean_surface_energy_J_per_m2": null, "ionisation_energy_eV": null, "electron_affinity_eV": null}, "structure": {"cell": {"a": 6.199, "c": 12.415}, "sites": [["Cu", "4a", 0, 0, 0], ["In", "4b", 0, 0, 0.5], ["Te", "8d", 0.2156, 0.25, 0.125]], "relaxed_in": "r²SCAN+rVV10", "starting_structure": "a measured one from the Crystallography Open Database", "slab": {"atoms": 64, "thickness_A": 22.2, "surface_cell": {"a": 7.6, "b": 11.6, "gamma": 102.7}}}, "ground_state": {"method": "r²SCAN+rVV10", "program": "dft", "energy_above_hull_meV_per_atom": 0, "magnetic_order": "none"}, "notes_on_the_results": {"notes": ["As cut, the slab has an electric field inside, from a polar cut or from charge that passes between its sides, and it wasn't relaxed. Another termination of this face needn't have one. Such a field tilts a slab's levels, and makes its energy depend on its thickness. So its figures are unreliable, and none is given as a value."], "on_the_method": {"known_error": "None applies, since it gives no value."}}, "run_times": {"this_property": ["The learned potential PET-OMat, first guess at the structure, which DFT may not use (8 atoms): 10 s on 4 vCPUs (AMD EPYC).", "The learned potential PET-OMat, screening and relaxations of candidate slabs, 3 runs (at most 128 atoms): from 64 s (1 face) to 3.2 min (13 faces) on 16 vCPUs, summing to 5.9 min.", "r²SCAN+rVV10 relaxation in a fixed cell, 6 runs (cell with vacuum): from 2.3 min (24 atoms, 12 k-points, 5 steps) to 16 min (64 atoms, 8 k-points, 5 steps) on 16 vCPUs, summing to 40 min.", "r²SCAN+rVV10 single point, 17 runs: from 27 s (8 atoms, 891 k-points) to 9.9 min (32 atoms, 81 k-points, cell with vacuum) on 16 vCPUs, summing to 52 min.", "r²SCAN+rVV10 single point, 3 runs (8 atoms): from 20 s (128 k-points) to 36 s (140 k-points) on 4 vCPUs (AMD EPYC), summing to 81 s.", "r²SCAN+rVV10 single point (64 atoms, 40 k-points, cell with vacuum): 18 min on 32 vCPUs (AMD EPYC).", "r²SCAN+rVV10 single point with band energies, 3 runs (cell with vacuum): from 4.7 min (40 atoms, 16 k-points, bands at 20 k-points) to 17 min (64 atoms, 15 k-points, bands at 17 k-points) on 16 vCPUs (AMD EPYC), summing to 27 min.", "r²SCAN+rVV10 single point with band energies (8 atoms, 75 k-points, bands at 1 k-point): 17 s on 4 vCPUs (AMD EPYC).", "HSE06 single point with band energies (8 atoms, 75 k-points, bands at 1 k-point): 1.8 min on 16 vCPUs (Intel Xeon).", "HSE06 single point, 2 runs (24 atoms, 9 k-points, cell with vacuum): 7.6 to 11 min each on 16 vCPUs (AMD EPYC).", "HSE06 single point (48 atoms, 6 k-points, cell with vacuum): 60 min on 32 vCPUs (Intel Xeon).", "Together these used 81 vCPU-hours.", "These runs were for 5 cuts of its faces together."]}}